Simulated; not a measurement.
{"formula": "NiPd2Ga8", "space_group": "C2/m", "property": "Bader charges", "method": {"name": "r²SCAN, with Bader's analysis of the density", "program": "our DFT code", "known_error": "In our tests on over 100 crystals, our DFT code's and VASP's mean charges of an element differed by 0.01 e in the median, and by about 0.3 e at most, in perchlorates, where our DFT code's match a calculation with all the electrons."}, "notes": ["Sites are numbered by element in the order of the structure's list, and are given only where an element's atoms differ by 0.05 e or more.", "A Bader charge is not an oxidation state: in a salt it's usually smaller, and in an alloy it also counts how the atoms share the space.", "Our own script averages the atoms' charges, and gives any maximum of the density on a bond between two like atoms of a non-metal or metalloid to those atoms.", "Electrons between the atoms, as in an electride, count as an atom's unless the density has a maximum there."], "structure": {"cell": {"a": 17.111, "b": 3.945, "c": 5.459, "beta": 107.93}, "sites": [["Ni", "2a", 0, 0, 0], ["Pd", "4i", 0.333, 0, 0.317], ["Ga", "4i", 0.1024, 0, 0.4003], ["Ga", "4i", 0.1417, 0, 0.9639], ["Ga", "4i", 0.2776, 0, 0.7206], ["Ga", "4i", 0.48, 0, 0.2396]], "relaxed_in": "r²SCAN", "starting_structure": "a calculated one from the Alexandria database"}, "values": {"mean_charges_e": {"Ni": -0.59, "Pd": -0.8, "Ga": 0.27}, "charges_of_unlike_sites_e": {"Ga1": 0.36, "Ga2": 0.21, "Ga3": 0.27, "Ga4": 0.26}, "mean_basin_volumes_Å3": {"Ni": 13.9, "Pd": 18.9, "Ga": 15.4}}, "ground_state": {"method": "r²SCAN", "program": "our DFT code", "energy_above_hull_meV_per_atom": 78, "magnetic_order": "none"}, "run_times": {"this_property": ["Our DFT code, r²SCAN single point with Bader charges (11 atoms, 560 k-points): 21 s on 16 vCPUs (AMD EPYC)."]}}